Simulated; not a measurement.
{"formula": "BaVO2(AsO4)", "space_group": "P2_1/c", "property": "electronic permittivity and Born charges", "method": {"name": "HSE06 perturbation theory, with the ions held, on the structure from r²SCAN", "program": "dft", "known_error": "In our tests of HSE06 on 19 crystals without moments, the electronic permittivity was typically 2% from the measured one, and at worst 35% too low."}, "notes": ["The indices and the reflectance, at normal incidence, hold well below the gap and above the vibrations, and the polarisability is by Clausius and Mossotti's relation. A single permittivity is a mean over directions, and the single index and the reflectance follow from the mean electronic permittivity. The principal indices are listed lowest first, and the birefringence is their spread.", "Tensors have x along a and y in the plane of a and b, and a Born tensor is that of the atom at its site's listed position, with a row for each direction of the field. An element's sites are numbered in the structure's order.", "The structure's stability wasn't tested in HSE06.", "The remaining notes are on the crystal's structure and ground state.", "In our tests on thirteen oxides of pentavalent V, the gap in r²SCAN was from 13% narrower than the measured one to 30% wider, and more often wider."], "values": {"electronic_permittivity": 3.38, "refractive_index": 1.84, "principal_refractive_indices": [1.769, 1.849, 1.893], "birefringence": 0.124, "reflectance_below_the_gap": 0.087, "electronic_polarisability_Å3_per_formula_unit": 13.8, "electronic_permittivity_tensor": [[3.14, 0, 0.04], [0, 3.58, 0], [0.04, 0, 3.41]], "born_charges_e": [{"site": "Ba", "mean": 2.95, "tensor": [[3.05, -0.01, 0.05], [0.09, 3.02, -0.55], [0.06, -0.19, 2.78]]}, {"site": "V", "mean": 4.4, "tensor": [[3.28, -1.0, 0.12], [-1.45, 5.08, 0.28], [0.09, 0.52, 4.83]]}, {"site": "As", "mean": 3.68, "tensor": [[3.05, 0.18, 0.17], [0.27, 3.95, -0.97], [0.15, -0.85, 4.04]]}, {"site": "O1", "mean": -1.69, "tensor": [[-2.26, 0.7, 0.83], [1.12, -1.31, -0.59], [0.94, -0.48, -1.52]]}, {"site": "O2", "mean": -1.77, "tensor": [[-1.77, -0.26, -0.63], [0.01, -1.73, 0.06], [-0.74, 0.19, -1.8]]}, {"site": "O3", "mean": -1.94, "tensor": [[-1.17, 0.19, -0.04], [0.3, -1.37, 0.72], [-0.04, 0.36, -3.27]]}, {"site": "O4", "mean": -1.75, "tensor": [[-1.11, -0.04, 0.19], [-0.16, -2.89, 0.58], [0.25, 0.68, -1.24]]}, {"site": "O5", "mean": -1.98, "tensor": [[-1.52, 0.17, 0.16], [0.13, -2.68, -0.7], [0.19, -0.92, -1.76]]}, {"site": "O6", "mean": -1.9, "tensor": [[-1.56, -0.53, -0.84], [-0.65, -2.07, -0.67], [-0.91, -0.67, -2.06]]}]}, "structure": {"cell": {"a": 5.743, "b": 10.223, "c": 8.913, "beta": 90.78}, "sites": [["Ba", "4e", 0.1443, 0.1947, 0.0869], ["V", "4e", 0.3465, 0.5908, 0.0862], ["As", "4e", 0.3461, 0.6148, 0.7198], ["O", "4e", 0.1037, 0.6381, 0.1602], ["O", "4e", 0.1063, 0.5786, 0.6229], ["O", "4e", 0.2857, 0.6761, 0.8941], ["O", "4e", 0.3092, 0.0621, 0.5225], ["O", "4e", 0.4759, 0.2273, 0.8586], ["O", "4e", 0.4876, 0.0326, 0.2345]], "relaxed_in": "r²SCAN", "starting_structure": "a calculated one from the Materials Project"}, "ground_state": {"method": "r²SCAN", "program": "dft", "energy_above_hull_meV_per_atom": 0, "magnetic_order": "none"}, "run_times": {"this_property": ["HSE06 single point (36 atoms, 6 k-points): 26 s on 16 vCPUs (AMD EPYC).", "HSE06 DFPT permittivity and Born charges with their ground state (36 atoms, 6 k-points, further k-points of its own for the field's response): 2.5 min on 16 vCPUs (AMD EPYC).", "Together these used 48 vCPU-minutes."]}}